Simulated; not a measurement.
{"formula": "Sc2CS", "space_group": "P6_3/mmc", "property": "electric field gradients and quadrupole couplings", "method": {"name": "r²SCAN", "program": "dft", "known_error": "In our tests on 74 crystals, 83 quadrupole couplings of various elements lay typically 10% from the measured ones, and within 25% four times in five, though small ones can be far off."}, "notes": ["The gradients are for atoms at rest. Vzz is the tensor's principal value of largest size. A coupling is the size of eQVzz/h, for the isotope's tabulated quadrupole moment Q (Stone, IAEA, INDC(NDS)-0833, 2021)."], "caution": "Some of these results are doubtful; see the notes after them.", "values": {"sites": {"Sc": {"Vzz_1e21_V_per_m2": 0.19, "asymmetry": 0.0, "Vzz_axis": "along c", "isotope": "45Sc", "quadrupole_coupling_size_MHz": 1.01, "highest_NQR_line_MHz": 0.216}, "C": {"Vzz_1e21_V_per_m2": 0.31, "asymmetry": 0.0}, "S": {"Vzz_1e21_V_per_m2": 1.98, "asymmetry": 0.0, "isotope": "33S", "quadrupole_coupling_size_MHz": 3.33, "highest_NQR_line_MHz": 1.67}}}, "structure": {"cell": {"a": 3.448, "c": 11.925}, "sites": [["Sc", "4f", "1/3", "2/3", 0.6024], ["C", "2a", 0, 0, 0], ["S", "2c", "1/3", "2/3", 0.25]], "relaxed_in": "r²SCAN", "starting_structure": "a calculated one from the Open Quantum Materials Database"}, "ground_state": {"method": "r²SCAN", "program": "dft", "energy_above_hull_meV_per_atom": 7, "magnetic_order": "none"}, "notes_on_the_results": {"notes": ["At C and S, a coarser mesh of k-points may change the gradient by up to a quarter, or by 0.04 × 10²¹ V/m² where it is small.", "The remaining notes are on the crystal's structure and ground state.", "The crystal lies 7 meV per atom above another structure of this formula, one from Alexandria in space group R-3m.", "The ground state's bands, in r²SCAN, touch or overlap only slightly, and that functional can close a real gap."]}, "run_times": {"this_property": ["r²SCAN single point with electric field gradients (8 atoms, 4,032 k-points): 7 s on 16 vCPUs (AMD EPYC).", "r²SCAN single point with electric field gradients (8 atoms, 1,944 k-points): 14 s on 4 vCPUs (AMD EPYC).", "Together these used 2.8 vCPU-minutes."]}}